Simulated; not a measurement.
{"formula": "KOH", "space_group": "P2_1/c", "property": "relaxed structure and ground state", "method": {"name": "PBEsol", "program": "dft", "in_general": "The crystal is relaxed with density functional theory in a plane-wave PAW code, using PBEsol, a GGA functional, with spin. DFT starts from a learned potential's guess (PET-MAD or PET-OMat) where that lies near the starting structure, and from the starting structure too where the guess goes far. A few collinear magnetic orders are tried wherever a moment survives, and the relaxation keeps the starting symmetry unless such an order lowers it. All this is at 0 K, for perfectly ordered crystals, without zero-point energy, spin–orbit coupling, a Hubbard U or long-range dispersion forces.", "caveats": ["When hot, KOH is cubic, with its OH ions oriented at random. This is an ordered monoclinic form."]}, "structure": {"cell": {"a": 5.493, "b": 3.938, "c": 7.845, "beta": 111.11}, "sites": [["K", "4e", 0.221, 0.2488, 0.4304], ["O", "4e", 0.2995, 0.7274, 0.2007], ["H", "4e", 0.441, 0.5996, 0.7352]], "relaxed_in": "PBEsol", "starting_structure": "a measured one, of the deuterated compound, from the Crystallography Open Database", "before_relaxation": {"space_group": "P2_1/c", "cell": {"a": 5.903, "b": 3.942, "c": 7.922, "beta": 113.95}, "sites": [["K", "4e", 0.205, 0.243, 0.441], ["O", "4e", 0.266, 0.736, 0.211], ["H", "4e", 0.431, 0.639, 0.737]]}}, "values": {"volume_Å3_per_atom": 13.19, "density_g_per_cm3": 2.35, "formation_energy_eV_per_atom": -1.387, "band_gap_eV": 3.88, "least_direct_gap_eV": 3.91, "magnetic_order": "none"}, "measured": ["Measured at an unlisted temperature: a = 5.903 Å, b = 3.942 Å, c = 7.922 Å and β = 113.95° (Mach et al., Zeitschrift für anorganische und allgemeine Chemie 553, 187, 1987; COD 1538672). That crystal had deuterium in place of hydrogen. The relaxed volume is 6.0% smaller. In the measured cell, the relaxed fractional coordinates put every atom within 0.25 Å of its measured place."], "notes_on_the_results": {"notes": ["Relaxed KOH: space group P2_1/c, 12 atoms in the primitive cell, 13.19 Å³ per atom, 2.35 g/cm³", "Neighbours: K has 7 O at 2.67 to 3.16 Å. O has 1 H at 0.99 Å and 7 K at 2.67 to 3.16 Å. H has 1 O at 0.99 Å, and faces 1 O at 1.85 Å (O–H···O 179°). The shortest K–K distance is 3.47 Å.", "The strongest bonds, judged by their lengths, form a three-dimensional network, which would be layers without the K–O bonds of 3.13 Å or more.", "DFT ends in this structure both from the starting structure and from a learned potential's guess.", "Formation energy: −1.387 eV per atom, from bcc K (space group Im-3m), O₂ molecules and H₂ molecules.", "Magnetism: no moments survive from a start with parallel spins.", "Band gap (PBEsol): 3.88 eV, indirect, from the zone-boundary point k = (0.5, 0, 0) to Γ. The least direct gap is 3.91 eV, at Γ. Here k is in the reciprocal axes of the conventional cell."]}, "run_times": {"this_calculation": ["PBEsol single point, 3 runs (12 atoms): from 8 s (240 k-points) to 10 s (60 k-points, spin-polarised) on 4 vCPUs (Intel Xeon), summing to 27 s.", "PBEsol relaxation, 3 runs (12 atoms): from 4 s (36 k-points, 2 steps) to 23 s (60 k-points, 7 steps) on 4 vCPUs (Intel Xeon), summing to 44 s.", "PBEsol single point with band energies, 2 runs (12 atoms, 60 k-points): 4 s (bands at 22 k-points) and 11 s (bands at 135 k-points) on 4 vCPUs (Intel Xeon).", "Together these used 5.7 vCPU-minutes."]}}